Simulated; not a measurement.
{"formula": "NiNb4S8", "space_group": "P6_3/mmc", "property": "band gap", "method": {"name": "HSE06, without phonons or spin–orbit coupling", "program": "dft", "known_error": "In our tests HSE06 left no gap in two magnets that are measured to have one of about 1 eV or more."}, "notes": ["The calculation keeps the crystal's symmetry, so it could miss a gap that needs orbitals or charges to order, or atoms to pair.", "Spin–orbit coupling, which is left out, can open a gap in a partly filled 4d or 5d shell.", "The remaining notes are on the crystal's structure and ground state.", "Without a U, r²SCAN can turn an insulating sulfide or selenide with moments into a metal, as r²SCAN did GaV₄S₈ in our tests, though most such metals had no gap in HSE06 either.", "r²SCAN can give a metal moments that are too large, or that the real one lacks, and can choose the wrong order."], "structure": {"cell": {"a": 6.692, "c": 11.988}, "sites": [["Ni", "2a", 0, 0, 0], ["Nb", "2b", 0, 0, 0.25], ["Nb", "6h", 0.493, 0.986, 0.25], ["S", "4f", "1/3", "2/3", 0.1166], ["S", "12k", 0.1667, 0.3334, 0.6209]], "relaxed_in": "r²SCAN", "starting_structure": "a calculated one from the Materials Project"}, "values": {"band_gap_eV": 0.0}, "ground_state": {"method": "r²SCAN", "program": "dft", "energy_above_hull_meV_per_atom": 0, "band_gap_eV": 0.0, "magnetic_order": "ferromagnetic"}, "notes_on_the_results": {"notes": ["It isn't counted as a half-metal in HSE06: the majority spin has a gap of 0.27 eV, but the Fermi level lies at or beyond its lower edge."]}, "run_times": {"this_property": ["HSE06 single point with band energies, 2 runs (26 atoms, 48 k-points, bands at 2 k-points, spin-polarised): 3.2 to 3.6 min each on 32 vCPUs (AMD EPYC).", "PBEsol+U single point, 6 runs (26 atoms, 18 k-points, spin-polarised): 18 to 36 s each on 4 vCPUs (AMD EPYC), summing to 3.0 min.", "PBEsol+U search for the lowest filling of the orbitals (26 atoms, 18 k-points, spin-polarised, light settings): 11 min on 4 vCPUs (AMD EPYC).", "Together these used 4.6 vCPU-hours."]}}